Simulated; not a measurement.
{"formula": "Li3NbO4", "space_group": "I-43m", "property": "point defect", "of": {"defect": "Co on Li's site"}, "method": {"name": "DD-RSH-CAM supercell at one k-point, with the atoms relaxed from where r²SCAN left them after a search in PBEsol, and corrected for its size, with r²SCAN's changes of energy in a larger supercell of 256 atoms", "program": "VASP 6.6.1, with our DFT code for the band gap and the permittivities, and pydefect 0.10.1 for the correction", "known_error": "Only four levels of V to Ni in semiconductors were checked, which were 0.5 eV from measured ones on average and up to 1.2; those tests had no larger supercell and no relaxation in the hybrid."}, "notes": ["The remaining notes are on the crystal's structure and ground state.", "In a wide-gap oxide of Ti, V, Nb, Ta, Mo or W, the gap in r²SCAN is typically 0 to 15% below the measured edge of absorption, by our tests."], "caution": "Some of these results are doubtful; see the notes after them.", "values": {"host_band_gap_eV": 7.37, "stable_charges": null, "transition_levels": [{"charges": "+4/+1", "above_valence_band_eV": null, "below_conduction_band_eV": null}, {"charges": "+1/0", "above_valence_band_eV": null, "below_conduction_band_eV": null}]}, "structure": {"cell": {"a": 8.397}, "sites": [["Li", "24g", 0.1211, 0.1211, 0.3937], ["Nb", "8c", 0.3594, 0.3594, 0.3594], ["O", "8c", 0.1134, 0.1134, 0.1134], ["O", "24g", 0.123, 0.123, 0.6372]], "relaxed_in": "r²SCAN", "starting_structure": "a measured one from the Crystallography Open Database"}, "ground_state": {"method": "r²SCAN", "program": "our DFT code", "energy_above_hull_meV_per_atom": 0, "magnetic_order": "none"}, "notes_on_the_results": {"notes": ["Charges from +4 to 0 were calculated, in a supercell of 128 atoms whose images lie 11.9 Å apart. There, at one mean-value k-point, away from Γ, VASP relaxed 42 defect structures with PBEsol, and then, with r²SCAN, the best at each charge that the defect held. A relaxation stops, often at its first step in the second functional, once it is predicted to gain under 4 meV more in the first or 8 meV in the second, and that gain is counted. One that runs out of steps may have up to 50 meV left. The size correction (after Kumagai and Oba) uses a static permittivity of 17.3.", "VASP then relaxed the perfect cell and five of the defect's structures in DD-RSH-CAM, on the same lattice. The perfect cell's atoms moved by up to 0.04 Å, which gained 0.83 eV, and the defect's structures were given the same moves beforehand. The valence-band top is the perfect cell's highest level, moved by r²SCAN's step from its k-point to the true top. The gap of 7.37 eV is DD-RSH-CAM's by our DFT code on r²SCAN's structure, plus the 0.30 eV by which relaxing widened it at the cell's k-point. DD-RSH-CAM's share of exact exchange falls from 100% at short range to 27% at long range, which is the inverse of the crystal's electronic permittivity, and is half way between at 0.3 Å. Where a band edge is made of d levels whose shell isn't full, DD-RSH-CAM's gap can be far too wide: by 1 to 3 eV in the monoxides from MnO to NiO (Liu et al., 2020, J. Phys.: Condens. Matter 32, 015502). In our tests it is 0.7 eV too wide in TiO₂, whose shell is empty, and in LiCoO₂, whose cobalt has no moment, it is 6.5 eV where HSE06 gives 4.2.", "With r²SCAN, VASP also relaxed the states that are stable or nearly so in a larger supercell, of 256 atoms whose images lie 14.5 Å apart, and corrected them likewise. That changed their energies by +0.22 eV at +4, +0.11 eV at +3, +0.10 eV at +2, +0.01 eV at +1 and 0.00 eV at 0. DD-RSH-CAM wasn't run in that cell, and its energies at those charges are given the same changes. A still larger cell might move a level by up to as much again, either way.", "As the Fermi level rises through the gap, the defect's charge seems to go from +4 to +1, then 0. (+4/+1) isn't settled, and came out 1.48 eV above the valence-band top and 5.89 eV below the conduction-band bottom. It takes more than one electron at once (negative U), and there the charge +3 lies 0.21 eV higher and +2 lies 0.21 eV higher. (+1/0) isn't settled, and came out 5.46 eV above the valence-band top and 1.91 eV below the conduction-band bottom. No negative state was found to be stable in the gap.", "Counting from the valence-band top, the study from r²SCAN's energies, in HSE06's gap of 5.5 eV, has (+4/+3) at 0.27 eV; (+3/+2) at 1.10 eV; (+2/+1) at 2.30 eV; (+1/0) at 3.60 eV. That puts (+4/+3) 5.24 eV, (+3/+2) 4.41 eV, (+2/+1) 3.22 eV and (+1/0) 1.91 eV below HSE06's conduction-band bottom.", "At a charge of +1, with three unpaired electrons and 94% of the atoms' spin on one Co, it has 6 O at 2.07 to 2.23 Å, where Li had 6 O at 2.05 to 2.40 Å. At a charge of 0, with two unpaired electrons and 73% of the atoms' spin on one Co, it has 6 O at 2.05 to 2.23 Å, where Li had 6 O at 2.05 to 2.40 Å. At a charge of +4, with two unpaired electrons and 61% of the atoms' spin on one Co, it has 6 O at 1.84 to 2.33 Å, where Li had 6 O at 2.05 to 2.40 Å.", "The defect's own relaxation in DD-RSH-CAM gained 1.21 eV at +4, 0.29 eV at +3, 0.08 eV at +2, 0.04 eV at +1 and 0.63 eV at 0.", "The following capture's numbers are only for information, and aren't settled, since its level isn't. At a charge of 0 the defect can capture a hole from the valence-band top, which frees 5.46 eV. The atoms then move, by 1.4 amu^½ Å in mass-weighted distance, and give 1.21 eV to phonons, so the emission peaks at 4.25 eV. Of that relaxation, 0.36 eV is the correction for the cell's size, mostly for the ions' polarisation beyond it. The motion and its forces are only those within the cell. By the forces that set off that motion, the phonons' mean energy is 82 meV, and so the Huang–Rhys factor is 15. That makes the band 0.74 eV wide at half its height in the cold, and 0.77 eV at 300 K. The two states' parabolas cross 3.7 eV up, which is the classical barrier to capture without light. Any error in DD-RSH-CAM's gap passes into these energies.", "Where Co has a partly filled d or f shell, its levels are less sure, since its starting structures and spins come from semilocal functionals, and a hybrid too can misplace such a shell. At a charge of +4 the host's own atoms have taken moments in the hybrid, which the runs without spin lack. That can make it far too stable, so these levels and energies can't be trusted. No run was made at a negative charge, since the search stops where PBEsol shows no level of the defect's own for more electrons, so such a state isn't ruled out.", "No charge more positive than +4 was calculated, though it may reach one, so a level may be missing. Only the nearest neighbours are listed, so longer bonds may be left out."]}, "run_times": {"this_property": ["Our DFT code, r²SCAN DFPT permittivity and Born charges with their ground state (32 atoms, 32 k-points, further k-points of its own for the field's response): 14 s on 16 vCPUs (AMD EPYC).", "Our DFT code, RPA@r²SCAN dielectric matrix at one q-point with its ground state (32 atoms, 2 k-points, 1,235 empty bands, 150 eV screening cutoff): 16 s on 16 vCPUs (AMD EPYC).", "Our DFT code, DD-RSH-CAM single point (32 atoms, 3×3×3 k-mesh): 17 s on 16 vCPUs (AMD EPYC 9R45).", "Our DFT code, DD-RSH-CAM's screened stand-in single point with band energies (32 atoms, 3×3×3 k-mesh, bands at 3 k-points): 40 s on 16 vCPUs (AMD EPYC 9R45).", "Our DFT code, r²SCAN single point (32 atoms, 32 k-points): 11 s on 4 vCPUs (AMD EPYC).", "Our DFT code, HSE06 single point with band energies (32 atoms, 3×3×3 k-mesh, bands at 3 k-points): 59 s on 16 vCPUs (AMD EPYC).", "Our DFT code, r²SCAN single point with band energies (32 atoms, 4×4×4 k-mesh, bands at 4 k-points): 7 s on 4 vCPUs (AMD EPYC).", "Our DFT code, r²SCAN DFPT Γ-point phonons, permittivity and Born charges with their ground state (32 atoms, 32 k-points, further k-points of its own for the field's response): 29 s on 16 vCPUs (AMD EPYC).", "pydefect, finite-size charge corrections, 48 runs: 2 to 4 s each on 4 vCPUs, summing to 2.0 min.", "Its runs, timed or not, include those on the perfect crystal, and the semilocal search for the defect's structures."]}}